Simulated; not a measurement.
{"formula": "Mg3Ag4Al4", "space_group": "Immm", "property": "Bader charges", "method": {"name": "r²SCAN, with Bader's analysis of the density", "program": "our DFT code", "known_error": "In our tests on over 100 crystals, our DFT code's and VASP's mean charges of an element differed by 0.01 e in the median, and by about 0.3 e at most, in perchlorates, where our DFT code's match a calculation with all the electrons."}, "notes": ["Sites are numbered by element in the order of the structure's list, and are given only where an element's atoms differ by 0.05 e or more.", "A Bader charge is not an oxidation state: in a salt it's usually smaller, and in an alloy it also counts how the atoms share the space.", "Our own script averages the atoms' charges, and gives any maximum of the density on a bond between two like atoms of a non-metal or metalloid to those atoms.", "Electrons between the atoms, as in an electride, count as an atom's unless the density has a maximum there."], "values": {"mean_charges_e": {"Mg": 1.54, "Ag": -2.27, "Al": 1.11}, "charges_of_unlike_sites_e": {"Ag1": -1.95, "Ag2": -2.59}, "mean_basin_volumes_Å3": {"Mg": 7.5, "Ag": 33.7, "Al": 12.8}}, "structure": {"cell": {"a": 4.133, "b": 7.601, "c": 13.259}, "sites": [["Mg", "2a", 0, 0, 0], ["Mg", "4j", 0.5, 0, 0.3852], ["Ag", "4h", 0, 0.1903, 0.5], ["Ag", "4i", 0, 0, 0.2345], ["Al", "8l", 0, 0.3132, 0.3212]], "relaxed_in": "r²SCAN", "starting_structure": "a calculated one from the Alexandria database"}, "ground_state": {"method": "r²SCAN", "program": "our DFT code", "energy_above_hull_meV_per_atom": 98, "magnetic_order": "none"}, "run_times": {"this_property": ["Our DFT code, r²SCAN single point with Bader charges (11 atoms, 480 k-points): 12 s on 16 vCPUs (AMD EPYC)."]}}